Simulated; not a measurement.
{"formula": "Rb4AgCd3F12", "space_group": "Im-3m", "property": "magnetic ground state among collinear orders", "method": {"name": "r²SCAN", "program": "dft", "known_error": "On insulators without a U in our tests, it told rightly whether a magnet has a net moment or is an antiferromagnet in 124 of 135, missed measured ordered moments by 0.4 μB on average, and gave an order to 9 of 22 that really have none. Its competing phases and elements may have used any of our builds. Put on one zero, their energies agreed within 0.13 meV per atom in nine of ten, but about one magnetic run in fifty ended in another state."}, "notes": ["The moments are spins alone, and a site's is that within a sphere whose radius is about 0.4 of its atom's shortest bond.", "A label such as F2 counts that element's sites, in the structure's order."], "caution": "Some of these results are doubtful; see the notes after them.", "values": {"magnetic_order": "antiferromagnetic", "kind_of_order_is_decided_in_this_method": true, "net_moment_μB_per_formula_unit": 0.0, "site_moments_μB": {"Ag": [0.56, -0.56], "F2": [0.11, -0.11, 0.03, -0.03]}, "list_of_orders_from_another_structure_or_filling": [{"order": "the ground state's order (spins opposed in half of the Ag–Ag pairs at 7.64 Å)", "energy_meV_per_magnetic_atom": -3.0}, {"order": "spins opposed in all of the Ag–Ag pairs at 7.64 Å", "energy_meV_per_magnetic_atom": -0.1}, {"order": "parallel spins", "energy_meV_per_magnetic_atom": 0}]}, "structure": {"cell": {"a": 8.821}, "sites": [["Rb", "8c", 0.25, 0.25, 0.25], ["Ag", "2a", 0, 0, 0], ["Cd", "6b", 0, 0.5, 0.5], ["F", "12d", 0.25, 0, 0.5], ["F", "12e", 0.25, 0, 0]], "relaxed_in": "r²SCAN", "starting_structure": "a calculated one from the Alexandria database"}, "ground_state": {"method": "r²SCAN", "program": "dft", "energy_above_hull_meV_per_atom": 19}, "notes_on_the_results": {"notes": ["By their coarse meshes of k-points, the list's energies can be several meV off.", "The runs in the list of orders had another structure, spin state or filling of the orbitals than the ground state, so their energies don't measure the coupling of its spins.", "Spins are opposed in half of the Ag–Ag pairs at 7.64 Å and in 2/3 at 8.82 Å. The spins form alternating (110) layers, 6.2 Å apart. With its spins parallel, the net moment is 1.00 μB per formula unit, which counts the spin outside the spheres too.", "This is the lowest state found from 12 collinear starts. The list's distances and energies, per Ag, are from rougher runs with fewer k-points, on one structure close to the final one. With the two compared states relaxed and with the full k-points, this state lies 3.0 meV per Ag below parallel spins.", "Parallel spins gain 96 meV per Ag on leaving the crystal's symmetry, under which the electrons share a degenerate level's orbitals equally. That comes from filling some of those orbitals rather than others, together with the distortion, and mostly from the filling if the atoms hardly move. The comparison of the orders allows for it.", "A distortion to a lower symmetry strains the crystal by up to 1.4% and shifts atoms by up to 0.09 Å, which is averaged out in the structure that is given. Before that averaging, Ag has 6 F (2 at 2.09 and 4 at 2.26 Å).", "Without a U, the gap in r²SCAN of a compound with moments on an open d shell can be several times too narrow."]}}